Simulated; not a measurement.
{"formula": "La8PtIn2", "space_group": "C2/m", "property": "relaxed structure and formation energy", "method": {"name": "r²SCAN", "program": "dft", "known_error": "On alloys and other crystals with few anions or none in our tests, it missed measured formation enthalpies by 0.05 eV per atom and volumes by 1.5% on average. Its competing phases and elements may have used any of our builds. Put on one zero, their energies agreed within 0.13 meV per atom in nine of ten, but about one magnetic run in fifty ended in another state."}, "notes": ["The values with spin–orbit coupling rest on a further run, with no atom moved. All the others leave it out.", "The hull is built from a list of measured and predicted phases of these elements, in the same method. Most of those were relaxed by a learned potential and then loosely by DFT, which in a few left the potential's cell as it was.", "In our tests the cohesive energies of 22 transition metals missed by 0.4 eV per atom on average, and a compound carries its elements' errors in proportion.", "The states at the Fermi level are averaged over about 0.1 eV.", "A label such as La1 counts that element's sites, in the structure's order.", "The formation energy is relative to double hcp La, fcc Pt and tetragonal In.", "Our list of phases has no other structure of this formula, so none was compared."], "values": {"formation_energy_eV_per_atom": -0.504, "energy_above_hull_meV_per_atom": 34, "cohesive_energy_eV_per_atom": 4.32, "band_gap_eV": 0.0, "states_at_fermi_level_per_eV_per_atom": 0.87, "unenhanced_sommerfeld_coefficient_mJ_per_K2_per_mol_of_atoms": 2.05, "density_g_per_cm3": 7.24, "volume_Å3_per_atom": 32.02, "magnetic_order": "none", "formation_energy_with_spin_orbit_eV_per_atom": -0.501, "band_gap_with_spin_orbit_eV": 0.0, "states_at_fermi_level_with_spin_orbit_per_eV_per_atom": 0.84, "dimensions_of_bonding": 3, "is_polar": false, "nearest_neighbours_Å": {"La–Pt": 2.88, "La–La": 3.15, "La–In": 3.39}, "neighbours": {"La1": "1 Pt at 2.88 Å, 8 La at 3.41 to 4.07 Å and 2 In at 3.47 Å", "La2": "1 Pt at 3.06 Å, 7 La at 3.20 to 3.85 Å and 3 In (2 at 3.39 and 1 at 3.48 Å)", "La3": "8 La at 3.20 to 4.21 Å and 4 In (1 at 3.41, 2 at 3.45 and 1 at 3.69 Å)", "La4": "8 La (3 at 3.15 to 3.41 and 5 at 3.84 to 4.21 Å), 2 Pt at 3.21 Å and 2 In at 3.47 and 3.94 Å", "Pt": "8 La (2 at 2.88, 2 at 3.06 and 4 at 3.21 Å) [distorted cube]", "In": "11 La at 3.39 to 3.94 Å"}, "lowest_mixture_of_other_formulas": [{"formula": "La3In", "space_group": "P6_3/mmc", "share_of_atoms": 0.636, "formation_energy_eV_per_atom": -0.392, "structure_is_by_analogy": true}, {"formula": "La7Pt3", "space_group": "P6_3mc", "share_of_atoms": 0.303, "formation_energy_eV_per_atom": -0.844, "structure_is_from": "the Materials Project"}, {"formula": "La5In3", "space_group": "I4/mcm", "share_of_atoms": 0.061, "formation_energy_eV_per_atom": -0.547, "structure_is_by_analogy": true}], "energy_above_that_mixture_meV_per_atom": 34}, "structure": {"cell": {"a": 18.999, "b": 5.598, "c": 6.985, "beta": 108.51}, "sites": [["La", "4i", 0.0932, 0, 0.4156], ["La", "4i", 0.1518, 0, 0.9357], ["La", "4i", 0.2876, 0, 0.7582], ["La", "4i", 0.4938, 0, 0.2196], ["Pt", "2a", 0, 0, 0], ["In", "4i", 0.3242, 0, 0.3102]], "relaxed_in": "r²SCAN", "before_relaxation": {"source": "a calculated one from the Alexandria database", "space_group": "C2/m", "cell": {"a": 18.818, "b": 5.603, "c": 7.031, "beta": 108.47}, "sites": [["La", "4i", 0.0946, 0, 0.4187], ["La", "4i", 0.1506, 0, 0.9353], ["La", "4i", 0.2901, 0, 0.751], ["La", "4i", 0.4946, 0, 0.2239], ["Pt", "2a", 0, 0, 0], ["In", "4i", 0.3231, 0, 0.3054]]}}, "notes_on_the_results": {"notes": ["DFT reaches this structure both by itself and after a learned potential has taken the relaxation's first steps. No distortion of lower symmetry was looked for, except any that an order of spins or orbitals brings, so the crystal may be unstable against one.", "The La₃In in the mixture lies 6 meV per atom below a measured form, which is in space group Pm-3m (COD 1538828).", "No lower state came from starting with parallel or opposed spins. The first, coarse run had moments, which died in the relaxation."]}, "run_times": {"relaxation_and_ground_state": ["The learned potential PET-MAD, first guess at the structure, which DFT may not use (11 atoms): 8 s on 4 vCPUs (AMD EPYC).", "r²SCAN single point, 3 runs (11 atoms): from 21 s (100 k-points, light settings) to 46 s (36 k-points, spin-polarised) on 4 vCPUs (AMD EPYC), summing to 98 s.", "r²SCAN single point, 20 runs (11 atoms): from 12 s to 29 s (both of those: 100 k-points, spin-polarised, light settings) on 16 vCPUs (AMD EPYC), summing to 5.7 min.", "r²SCAN relaxation, 3 runs (11 atoms): from 12 s (48 k-points, 8 steps) to 94 s (120 k-points, spin-polarised, 11 steps) on 16 vCPUs (AMD EPYC), summing to 3.1 min.", "r²SCAN single point with band energies (11 atoms, 144 k-points, bands at 204 k-points): 42 s on 16 vCPUs (AMD EPYC).", "r²SCAN single point with density of states (11 atoms, 64 k-points, 512-point k-mesh for the density of states): 18 s on 16 vCPUs (AMD EPYC).", "r²SCAN+SOC single point with density of states (11 atoms, 64 k-points, 512-point k-mesh for the density of states): 90 s on 16 vCPUs (AMD EPYC).", "Together these used 3.1 vCPU-hours."]}}